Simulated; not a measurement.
{"formula": "Ag2AlBO4", "space_group": "I-4", "property": "surface energy and band edges", "of": {"face": "(1 1 2)", "terminations": ["O, with 2 O at 0.80 Å beneath it as cut", "O, with Ag2AlB at 1.66 Å beneath it as cut"]}, "method": {"name": "r²SCAN on a slab", "program": "dft"}, "notes": ["The cut isn't flat, but goes round some atoms.", "The cut breaks 11.6 Ag–O (2.38 to 2.45 Å) and 5.8 B–O (1.48 Å) bonds per nm², besides 5.8 Ag–Ag (3.05 Å) contacts, for the two new faces together.", "The slab's two sides differ, so its energy and stress are their means, and any pair of numbers is in the order of the terminations.", "The slab is bare and stoichiometric. A learned potential (PET-OMat) chose its cut.", "The remaining notes are on the crystal's structure and ground state.", "r²SCAN puts Cu's and Ag's filled d levels too high, so such a compound's gap is typically 0.8 to 1.5 eV too narrow, and can close."], "caution": "Some of these results are doubtful; see the notes after them.", "structure": {"cell": {"a": 4.837, "c": 7.427}, "sites": [["Ag", "2a", 0, 0, 0], ["Ag", "2c", 0, 0.5, 0.25], ["Al", "2b", 0, 0, 0.5], ["B", "2d", 0, 0.5, 0.75], ["O", "8g", 0.1141, 0.2762, 0.6354]], "relaxed_in": "r²SCAN", "starting_structure": "a calculated one from the Alexandria database", "slab": {"atoms": 56, "thickness_A": 17.6, "surface_cell": {"a": 5.05, "b": 6.84, "gamma": 90.0}}}, "values": {"mean_surface_energy_J_per_m2": null, "ionisation_energy_eV": null, "electron_affinity_eV": null}, "ground_state": {"method": "r²SCAN", "program": "dft", "energy_above_hull_meV_per_atom": 71, "magnetic_order": "none"}, "notes_on_the_results": {"notes": ["As cut, the slab has an electric field inside, from a polar cut or from charge that passes between its sides, and it wasn't relaxed. Another termination of this face needn't have one. Such a field tilts a slab's levels, and makes its energy depend on its thickness. So its figures are unreliable, and none is given as a value."], "on_the_method": {"known_error": "None applies, since it gives no value."}}, "run_times": {"this_property": ["The learned potential PET-OMat, first guess at the structure, which DFT may not use (8 atoms): 8 s on 4 vCPUs (Intel Xeon).", "The learned potential PET-OMat, screening and relaxations of candidate slabs, 4 runs (at most 128 atoms): from 3.0 min (1 face) to 11 min (14 faces) on 16 vCPUs (AMD EPYC), summing to 21 min.", "r²SCAN single point, 12 runs: from 22 s (48 atoms, 8 k-points, cell with vacuum) to 6.3 min (88 atoms, 55 k-points, cell with vacuum) on 16 vCPUs, summing to 18 min.", "r²SCAN single point, 3 runs: from 12 s (8 atoms, 120 k-points) to 40 s (40 atoms, 6 k-points, cell with vacuum) on 4 vCPUs (Intel Xeon), summing to 78 s.", "r²SCAN relaxation in a fixed cell, 3 runs (cell with vacuum): from 1.8 min (40 atoms, 12 k-points, 6 steps) to 3.0 min (48 atoms, 8 k-points, 6 steps) on 4 vCPUs (Intel Xeon), summing to 7.3 min.", "r²SCAN single point, 6 runs: from 7 s (8 atoms, 150 k-points) to 4.0 min (48 atoms, 24 k-points, cell with vacuum) on 4 vCPUs (Intel Xeon), summing to 6.7 min.", "r²SCAN relaxation in a fixed cell, 3 runs (cell with vacuum): from 58 s (64 atoms, 12 k-points, 6 steps) to 3.3 min (80 atoms, 15 k-points, 7 steps) on 16 vCPUs (Intel Xeon), summing to 6.3 min.", "r²SCAN single point with band energies, 3 runs (cell with vacuum): from 76 s (64 atoms, 15 k-points, bands at 22 k-points) to 3.1 min (80 atoms, 24 k-points, bands at 29 k-points) on 16 vCPUs (Intel Xeon), summing to 5.9 min.", "r²SCAN single point with band energies, 2 runs (8 atoms, bands at 1 k-point): 7 s (75 k-points) and 10 s (6×6×6 k-mesh) on 4 vCPUs (Intel Xeon).", "HSE06 single point with band energies (8 atoms, 6×6×6 k-mesh, bands at 1 k-point): 17 s on 16 vCPUs (AMD EPYC).", "HSE06 single point, 3 runs (cell with vacuum): from 62 s (40 atoms, 6 k-points) to 3.4 min (48 atoms, 8 k-points) on 16 vCPUs (Intel Xeon), summing to 7.4 min.", "Together these used 17 vCPU-hours.", "These runs were for 4 cuts of its faces together."]}}